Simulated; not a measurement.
{"formula": "NiTe2", "space_group": "P-3m1", "property": "relaxed structure and ground state", "method": {"name": "optB86b-vdW", "program": "VASP 6.6.1", "in_general": "The crystal is relaxed with density functional theory in VASP, a plane-wave PAW code, using optB86b-vdW, a nonlocal van der Waals functional, with spin. DFT starts from a learned potential's guess (PET-MAD or PET-OMat) where that lies near the starting structure, and from the starting structure too where the guess goes far. A few collinear magnetic orders are tried wherever a moment survives, and the relaxation keeps the starting symmetry unless such an order lowers it. All this is at 0 K, for perfectly ordered crystals, without zero-point energy, spin–orbit coupling or a Hubbard U. VASP gives the energies, forces and stresses, and our own optimiser moves the atoms and the cell, with the stress corrected for the finite cutoff."}, "values": {"volume_Å3_per_atom": 22.59, "density_g_per_cm3": 7.69, "formation_energy_eV_per_atom": -0.232, "band_gap_eV": 0.0, "magnetic_order": "none"}, "structure": {"cell": {"a": 3.866, "c": 5.235}, "sites": [["Ni", "1a", 0, 0, 0], ["Te", "2d", "1/3", "2/3", 0.2511]], "relaxed_in": "optB86b-vdW", "starting_structure": "a measured one from the Crystallography Open Database", "before_relaxation": {"space_group": "P-3m1", "cell": {"a": 3.869, "c": 5.308}, "sites": [["Ni", "1a", 0, 0, 0], ["Te", "2d", "1/3", "2/3", 0.25]]}}, "measured": ["Measured at an unlisted temperature: a = 3.869 Å and c = 5.308 Å (Tengner, Zeitschrift für anorganische und allgemeine Chemie 239, 126, 1938; COD 1539163). Cells that old were often given in kX units, and so may be 0.2% too short. The relaxed volume is 1.5% smaller. In the measured cell, the relaxed fractional coordinates put every atom within 0.01 Å of its measured place."], "notes_on_the_results": {"notes": ["Relaxed NiTe₂: space group P-3m1, 3 atoms in the primitive cell, 22.59 Å³ per atom, 7.69 g/cm³", "Neighbours: Ni has 6 Te at 2.59 Å [NiTe₆ octahedron, angles 83 to 97°]. Te has 3 Ni at 2.59 Å. The shortest Ni–Ni distance is 3.87 Å.", "The strongest bonds, judged by their lengths, form layers, and the shortest contact between those is Te–Te at 3.43 Å.", "Formation energy: −0.232 eV per atom, from ferromagnetic fcc Ni (space group Fm-3m) and trigonal Te (space group P3_121).", "Magnetism: no moments. No lower state came from starting with parallel or opposed spins.", "Band gap (optB86b-vdW): none, so it is a metal. The density of states at the Fermi level, averaged over about 0.1 eV, is 0.58 per eV per atom."]}, "run_times": {"this_calculation": ["VASP, optB86b-vdW single point, 8 runs (light settings): from 15 s (3 atoms, 384 k-points) to 2.0 min (6 atoms, 192 k-points, spin-polarised) on 16 vCPUs, summing to 7.2 min.", "The learned potential PET-OMat, finite-difference Hessian to precondition DFT's relaxation, 2 runs (3 atoms): 7 to 11 s each on 4 vCPUs (Intel Xeon).", "VASP, optB86b-vdW relaxation, 2 runs (3 atoms): 81 s (384 k-points, 5 steps) and 2.2 min (1,920 k-points, 3 steps) on 16 vCPUs (AMD EPYC).", "VASP, optB86b-vdW single point with band energies (3 atoms, 800 k-points, bands at 195 k-points): 48 s on 16 vCPUs (Intel Xeon).", "Together these used 3.1 vCPU-hours."]}}